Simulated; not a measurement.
{"material": "amorphous SiO₂/largely crystalline HfO₂ with an oxide layer of Ta", "family": "dipole layers between amorphous silica and largely crystalline hafnia", "design": {"dopant": "Ta", "codopant": null, "share": 50}, "added_cations_1e14_per_cm2": {"Ta": 7.26}, "method": "Learned potentials made this structure. NEP89 quenched the two films, and PET-MAD relaxed them, and then, with every mass set to 25 u, melted the middle of the stack at 5000 K, held it at 3200 K for 4.5 ps, cooled it to 1400 K in 9 ps and then to 100 K, and relaxed it. r²SCAN at 500 eV (PAW, Γ point, dipole correction) then relaxed it for up to 12 steps, towards 0.12 eV/Å. Atoms tagged 0 stayed where the potentials put them, and those tagged 2 moved as one body. The undoped stacks' and crystalline oxides' values were calculated beforehand in the DFT code, with the same PAW files. A threshold shift is the vacuum step of a blank, which is the same stack with a layer of HfO₂, less this stack's.", "check_against_measurements": "This method missed its check: for six elements, differences between mean shifts were 0.32 V off, where 0.25 was allowed and predicting no change gives 0.44. That supports a large change's direction, and not its size. The other quantities are unchecked.", "limits": "There is no silicon channel, gate metal or fixed charge, and the layer was put at the interface by hand. The potentials have no explicit long-range electrostatics. PET-MAD's energies favour large dipoles more than r²SCAN's do, so it probably exaggerates differences between layers. The slab's free faces can set its gap. The melt's height is fixed by an assumed volume for each oxide, which the added thickness mostly repeats.", "note": "This is one small glass. Its step scatters from glass to glass by 0.6 to 1.2 V, depending on the layer, so only the mean of many is a prediction. A state's shares are as the DFT code divides it among the atoms, and another division would give other shares.", "zero_of_the_shifts": "The blank only adds HfO₂ to HfO₂, which should shift nothing, yet its vacuum step lies 0.26 ± 0.05 V from that of the stack with no layer, for an unknown cause. So the zero of these shifts is unsure by about that much, and those from the blank were mostly more negative than the measured ones. This layer's mean shift is negative from the blank and positive from the stack with no layer, so the calculation doesn't show which way it moves a threshold.", "threshold_shift_of_all_cells_V": {"mean": -0.119, "standard_error": 0.067, "cells": 127, "mean_from_the_stack_with_no_layer": 0.142}, "r2SCAN": {"vacuum_step_hafnia_less_silica_eV": -1.992, "slab_gap_eV": 3.369, "highest_filled_state_shares": {"Si": 0.03, "O": 0.95, "Hf": 0.01, "Ta": 0.01}, "lowest_empty_state_shares": {"Si": 0.01, "O": 0.36, "Hf": 0.04, "Ta": 0.59}, "threshold_shift_V": 1.371, "largest_force_left_eV_per_angstrom": 0.112, "dopants": {"Ta": {"effective_coordination_number": 5.14, "oxygen_bond_angstrom": 1.954, "share_of_its_oxygens_on_Si": 0.21, "share_of_its_oxygens_on_Hf": 0.74}}, "Si_O_Si_bridges": 42, "oxygens_on_one_Si": 12, "O_O_bonds": 0}, "structure_from_the_learned_potentials": {"cell_angstrom": [10.5, 10.5, 30.0], "elements": "Si O O Si Si O O O O Si O O O Si O Si O Si O O O O Si O Si Si Si Si O O Si O O O Si Si Si Si O O O O Si O O O Si O O O O O O O O Si O O O O O O O O O Si O Si O Si O Si O O O Hf O O Hf O Hf Hf Hf O O Hf Hf O Hf O O O Hf O Hf O O O O O Hf Hf O O Hf O Hf O O O O O O Hf Hf O O Hf O O O O O Hf O Hf O O O Hf O Hf O O O Hf Hf O O Hf O O O O Ta O O Ta Ta O O O Ta O Ta O O O O O O O O O Ta Ta O O Ta O O O", "tags": "0111101011101010110111000111001100110100100001010011111111011110001000012122112121212112222112111121222122111121111221221211222222122112121121211111111111111111111111111111", "positions_angstrom": [[6.169, 8.598, 8.584], [5.857, 1.212, 16.227], [9.904, 3.065, 10.069], [9.229, 2.172, 11.283], [8.258, 8.565, 12.172], [3.147, 6.063, 6.824], [4.515, 9.804, 14.77], [7.966, 6.501, 6.081], [5.491, 8.227, 10.07], [4.622, 0.905, 15.229], [0.439, 8.62, 16.07], [3.481, 0.656, 8.244], [9.296, 6.395, 15.419], [1.668, 5.991, 7.515], [4.235, 9.798, 11.894], [1.436, 3.488, 6.215], [4.487, 1.871, 13.981], [8.217, 3.684, 13.604], [7.749, 8.847, 8.775], [8.691, 9.083, 17.284], [5.074, 1.313, 10.222], [10.466, 8.462, 9.665], [9.06, 3.06, 6.561], [9.16, 4.525, 7.205], [2.323, 1.757, 8.432], [7.991, 6.51, 14.504], [4.287, 8.321, 14.122], [1.353, 7.736, 10.147], [2.502, 4.258, 5.202], [5.231, 5.897, 5.424], [8.939, 7.936, 9.447], [8.091, 7.833, 13.603], [0.892, 1.212, 8.953], [1.892, 6.64, 8.994], [5.487, 8.811, 11.612], [2.014, 6.691, 13.04], [6.396, 6.218, 6.568], [2.678, 10.096, 11.542], [6.425, 4.864, 7.506], [9.197, 1.808, 7.594], [9.562, 9.482, 12.225], [5.918, 7.503, 7.424], [6.14, 3.351, 6.928], [2.119, 2.193, 6.879], [5.834, 2.175, 7.998], [3.019, 2.885, 9.372], [3.899, 4.96, 5.852], [5.338, 7.838, 12.959], [10.445, 3.09, 5.621], [4.702, 3.563, 6.179], [1.22, 7.036, 11.629], [2.34, 9.019, 10.367], [2.946, 5.436, 12.83], [4.23, 3.36, 11.646], [6.948, 9.478, 11.862], [3.788, 2.226, 10.663], [7.367, 2.915, 14.713], [9.767, 3.643, 14.105], [7.493, 2.953, 6.046], [9.13, 3.693, 16.879], [8.418, 7.512, 10.937], [1.55, 10.083, 12.718], [2.843, 8.039, 13.478], [9.209, 6.753, 8.412], [0.376, 6.528, 6.594], [5.028, 0.92, 8.663], [10.284, 1.524, 12.324], [9.854, 1.72, 9.077], [5.696, 10.062, 8.163], [9.309, 6.097, 6.964], [1.32, 4.409, 7.575], [0.026, 0.047, 12.934], [7.398, 10.134, 22.98], [7.287, 0.536, 19.368], [2.144, 2.398, 24.746], [5.648, 3.77, 23.27], [0.407, 4.15, 19.332], [2.169, 8.454, 21.258], [3.9, 6.353, 24.373], [5.481, 8.849, 21.161], [2.148, 3.768, 23.273], [7.152, 7.779, 17.456], [9.147, 9.02, 23.273], [9.55, 1.075, 20.306], [5.65, 5.208, 24.796], [7.51, 2.132, 20.652], [0.56, 7.264, 20.651], [7.396, 7.608, 22.789], [0.4, 6.355, 24.373], [0.395, 7.607, 22.788], [9.147, 7.649, 24.746], [7.442, 6.012, 18.769], [3.709, 3.692, 13.483], [5.649, 10.458, 24.796], [2.271, 4.706, 18.452], [4.121, 3.97, 19.271], [8.996, 8.783, 21.19], [2.285, 6.826, 17.38], [2.145, 7.648, 24.748], [2.087, 1.03, 20.917], [2.147, 9.019, 23.274], [7.399, 6.354, 24.372], [3.892, 7.607, 22.79], [6.113, 4.204, 17.199], [0.398, 1.105, 24.371], [0.398, 10.132, 22.982], [0.456, 2.514, 20.658], [0.447, 0.127, 18.071], [2.101, 2.502, 18.766], [10.038, 6.405, 17.849], [0.394, 2.356, 22.786], [3.842, 0.754, 18.897], [7.78, 5.242, 13.538], [9.189, 4.791, 18.551], [7.597, 7.17, 20.77], [9.148, 10.458, 24.796], [3.891, 2.356, 22.787], [7.32, 2.529, 16.609], [0.399, 4.884, 22.983], [2.148, 10.457, 24.797], [2.274, 3.533, 21.174], [5.645, 2.399, 24.742], [3.908, 8.556, 19.196], [3.823, 7.376, 20.769], [2.15, 5.206, 24.798], [3.898, 1.105, 24.371], [9.145, 2.399, 24.742], [3.898, 4.883, 22.983], [5.645, 7.649, 24.744], [9.148, 3.77, 23.27], [6.067, 3.719, 20.988], [7.398, 1.106, 24.369], [3.897, 10.132, 22.983], [0.764, 1.625, 16.274], [5.636, 6.21, 20.566], [5.647, 9.02, 23.272], [5.525, 10.051, 19.515], [7.393, 2.359, 22.786], [5.625, 9.049, 17.447], [9.169, 9.8, 19.387], [9.149, 5.208, 24.796], [0.175, 8.514, 19.31], [7.399, 4.885, 22.98], [1.942, 3.289, 14.417], [2.279, 0.891, 17.63], [1.044, 4.693, 16.67], [9.284, 6.163, 20.619], [3.758, 8.067, 17.348], [5.901, 4.687, 19.309], [10.078, 0.099, 14.489], [5.075, 6.486, 17.887], [2.663, 1.168, 11.175], [5.022, 5.376, 16.133], [7.463, 3.352, 18.989], [0.478, 3.336, 15.496], [5.306, 1.241, 20.792], [8.62, 1.038, 16.757], [8.88, 0.958, 10.176], [2.283, 6.164, 19.997], [3.512, 4.569, 16.742], [1.138, 6.418, 14.4], [4.31, 7.344, 15.499], [9.125, 3.399, 21.171], [2.718, 9.561, 17.088], [0.505, 6.792, 16.186], [3.52, 2.066, 20.515], [3.327, 1.34, 16.19], [6.839, 6.662, 15.701], [9.997, 10.372, 16.369], [7.321, 8.539, 19.352], [5.138, 4.704, 14.433], [8.13, 2.991, 12.134]]}, "structure_after_r2SCAN": {"cell_angstrom": [10.5, 10.5, 30.0], "elements": "Si O O Si Si O O O O Si O O O Si O Si O Si O O O O Si O Si Si Si Si O O Si O O O Si Si Si Si O O O O Si O O O Si O O O O O O O O Si O O O O O O O O O Si O Si O Si O Si O O O Hf O O Hf O Hf Hf Hf O O Hf Hf O Hf O O O Hf O Hf O O O O O Hf Hf O O Hf O Hf O O O O O O Hf Hf O O Hf O O O O O Hf O Hf O O O Hf O Hf O O O Hf Hf O O Hf O O O O Ta O O Ta Ta O O O Ta O Ta O O O O O O O O O Ta Ta O O Ta O O O", "tags": "0111101011101010110111000111001100110100100001010011111111011110001000012122112121212112222112111121222122111121111221221211222222122112121121211111111111111111111111111111", "positions_angstrom": [[6.169, 8.598, 8.584], [5.84, 1.042, 16.158], [9.885, 3.036, 10.097], [9.216, 2.088, 11.272], [8.229, 8.477, 12.172], [3.147, 6.063, 6.824], [4.516, 9.63, 14.732], [7.966, 6.501, 6.081], [5.488, 8.204, 10.055], [4.61, 0.733, 15.156], [0.462, 8.438, 16.045], [3.481, 0.656, 8.244], [9.263, 6.265, 15.414], [1.668, 5.991, 7.515], [4.224, 9.733, 11.9], [1.436, 3.488, 6.215], [4.461, 1.709, 13.917], [8.203, 3.553, 13.587], [7.749, 8.847, 8.775], [8.718, 8.864, 17.233], [5.076, 1.282, 10.226], [10.451, 8.442, 9.699], [9.06, 3.06, 6.561], [9.16, 4.525, 7.205], [2.323, 1.757, 8.432], [7.983, 6.367, 14.459], [4.266, 8.155, 14.085], [1.34, 7.705, 10.15], [2.502, 4.258, 5.202], [5.231, 5.897, 5.424], [8.928, 7.924, 9.449], [8.068, 7.716, 13.591], [0.892, 1.212, 8.953], [1.892, 6.64, 8.994], [5.465, 8.743, 11.603], [1.98, 6.571, 13.016], [6.396, 6.218, 6.568], [2.678, 10.056, 11.534], [6.425, 4.864, 7.506], [9.197, 1.808, 7.594], [9.538, 9.388, 12.211], [5.918, 7.503, 7.424], [6.14, 3.351, 6.928], [2.119, 2.193, 6.879], [5.834, 2.175, 7.998], [3.02, 2.871, 9.386], [3.899, 4.96, 5.852], [5.292, 7.704, 12.893], [10.445, 3.09, 5.621], [4.702, 3.563, 6.179], [1.215, 6.951, 11.608], [2.335, 8.981, 10.364], [2.912, 5.306, 12.866], [4.257, 3.326, 11.638], [6.919, 9.402, 11.908], [3.794, 2.193, 10.663], [7.358, 2.789, 14.703], [9.754, 3.511, 14.075], [7.493, 2.953, 6.046], [9.152, 3.457, 16.836], [8.384, 7.454, 10.919], [1.546, 10.009, 12.704], [2.801, 7.914, 13.48], [9.209, 6.753, 8.412], [0.376, 6.528, 6.594], [5.028, 0.92, 8.663], [10.274, 1.425, 12.304], [9.854, 1.72, 9.077], [5.696, 10.062, 8.163], [9.309, 6.097, 6.964], [1.32, 4.409, 7.575], [0.015, -0.052, 12.903], [7.478, 9.819, 22.916], [7.36, 0.254, 19.321], [2.225, 2.083, 24.681], [5.729, 3.455, 23.206], [0.465, 3.905, 19.278], [2.238, 8.155, 21.195], [3.98, 6.038, 24.309], [5.572, 8.541, 21.095], [2.228, 3.453, 23.208], [7.195, 7.541, 17.407], [9.228, 8.705, 23.209], [9.614, 0.794, 20.267], [5.731, 4.893, 24.732], [7.586, 1.846, 20.584], [0.626, 6.999, 20.574], [7.477, 7.293, 22.724], [0.48, 6.04, 24.309], [0.476, 7.292, 22.724], [9.228, 7.334, 24.682], [7.47, 5.738, 18.726], [3.678, 3.547, 13.462], [5.73, 10.143, 24.731], [2.315, 4.455, 18.378], [4.166, 3.706, 19.194], [9.08, 8.477, 21.122], [2.298, 6.63, 17.312], [2.225, 7.333, 24.684], [2.162, 0.74, 20.837], [2.228, 8.704, 23.21], [7.48, 6.04, 24.308], [3.973, 7.292, 22.725], [6.119, 3.99, 17.157], [0.478, 0.79, 24.306], [0.478, 9.817, 22.918], [0.526, 2.241, 20.578], [0.463, -0.084, 18.033], [2.137, 2.259, 18.736], [10.026, 6.172, 17.806], [0.474, 2.041, 22.722], [3.903, 0.532, 18.81], [7.784, 5.113, 13.479], [9.234, 4.545, 18.52], [7.652, 6.891, 20.703], [9.228, 10.143, 24.732], [3.972, 2.041, 22.723], [7.32, 2.316, 16.575], [0.48, 4.569, 22.919], [2.229, 10.142, 24.733], [2.338, 3.247, 21.12], [5.726, 2.084, 24.677], [3.957, 8.319, 19.157], [3.898, 7.1, 20.7], [2.231, 4.892, 24.734], [3.979, 0.79, 24.307], [9.226, 2.084, 24.678], [3.979, 4.568, 22.918], [5.726, 7.334, 24.68], [9.229, 3.455, 23.206], [6.119, 3.41, 20.927], [7.479, 0.791, 24.305], [3.978, 9.817, 22.919], [0.767, 1.417, 16.251], [5.682, 5.914, 20.514], [5.728, 8.705, 23.208], [5.582, 9.784, 19.455], [7.474, 2.044, 22.722], [5.674, 8.818, 17.399], [9.246, 9.53, 19.328], [9.23, 4.893, 24.732], [0.257, 8.242, 19.231], [7.479, 4.57, 22.916], [1.912, 3.092, 14.385], [2.309, 0.664, 17.579], [1.049, 4.488, 16.626], [9.341, 5.883, 20.539], [3.789, 7.848, 17.305], [5.945, 4.404, 19.252], [10.067, -0.035, 14.457], [5.118, 6.283, 17.832], [2.675, 1.137, 11.198], [5.046, 5.179, 16.076], [7.5, 3.072, 18.916], [0.449, 3.13, 15.467], [5.367, 0.934, 20.726], [8.599, 0.812, 16.711], [8.886, 0.905, 10.141], [2.359, 5.9, 19.906], [3.528, 4.363, 16.668], [1.074, 6.275, 14.353], [4.316, 7.153, 15.442], [9.194, 3.122, 21.092], [2.767, 9.348, 17.054], [0.507, 6.607, 16.156], [3.586, 1.787, 20.456], [3.301, 1.124, 16.112], [6.817, 6.461, 15.639], [10.004, 10.179, 16.323], [7.388, 8.266, 19.295], [5.152, 4.52, 14.379], [8.088, 2.845, 12.13]]}, "run_times": ["melt and quench of 2 cells with the learned potential PET-MAD, 64 runs (172 atoms): 2,169 to 5,211 s each on 4 vCPUs (AMD EPYC, Intel Xeon).", "r²SCAN relaxation, 128 runs (172 atoms): 123 to 933 s each on 16 vCPUs (AMD EPYC, Intel Xeon).", "HSE06 single point, 4 runs (172 atoms): 501 to 856 s each on 16 vCPUs (AMD EPYC, Intel Xeon)."]}